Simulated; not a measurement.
{"formula": "Al2O3", "space_group": "R-3c", "property": "point defect", "of": {"defect": "Si on Al's site"}, "method": {"name": "r²SCAN supercell at one k-point, searched from several starting structures in PBEsol, corrected for its size, and set against HSE06's band edges, with the energies of the states that are stable or nearly so from a larger supercell of 190 atoms", "program": "VASP 6.6.1, with our DFT code for the band edges and the permittivity, and pydefect 0.10.1 for the correction", "known_error": "Twenty donors' levels were 0.15 eV from measured ones on average, but the seven deeper than 0.1 eV were 0.4 off and the worst 1.4; formation energies were 0.5 eV off for Schottky and Frenkel pairs, nearly all in halides, and a like calculation of neutral oxygen vacancies was 0.8 eV off; those tests had no larger supercell."}, "notes": ["Charges from +1 to −1 were calculated, in a supercell of 80 atoms whose images lie 9.5 Å apart. There, at one mean-value k-point, away from Γ, VASP relaxed eleven defect structures with PBEsol, and then, with r²SCAN, the best at each charge that the defect held. A relaxation stops, often at its first step in the second functional, once it is predicted to gain under 4 meV more in the first or 8 meV in the second, and that gain is counted. One that runs out of steps may have up to 50 meV left. The size correction (after Kumagai and Oba) uses a static permittivity of 9.3 to 11.3 by axis.", "The remaining notes are on the crystal's structure and ground state.", "The gap in r²SCAN is typically 20 to 30% too narrow, by our tests."], "caution": "Some of these results are doubtful; see the notes after them.", "values": {"host_band_gap_eV": 8.09, "stable_charges": null, "transition_levels": [{"charges": "+1/0", "above_valence_band_eV": null, "below_conduction_band_eV": null}, {"charges": "0/-1", "above_valence_band_eV": null, "below_conduction_band_eV": null}], "formation_energy_with_fermi_level_at_valence_band_top_eV": {"+1": -3.33, "0": null, "-1": 11.39}, "formation_energy_with_fermi_level_in_mid_gap_eV": 0.72, "growth_for_these_energies": {"favours_the_defect": "most", "chemical_potentials_from_elements_at_0_K_eV": {"Si": 0.0, "Al": -1.43}, "in_equilibrium_with": ["elemental Si", "solid Al₂SiO₅ from the Materials Project"]}, "unpaired_electrons": {"+1": 0, "0": 1, "-1": 0}}, "structure": {"cell": {"a": 4.759, "c": 12.995}, "sites": [["Al", "12c", 0, 0, 0.1481], ["O", "18e", 0.3064, 0, 0.25]], "relaxed_in": "r²SCAN", "starting_structure": "a measured one from the Crystallography Open Database"}, "ground_state": {"method": "r²SCAN", "program": "our DFT code", "energy_above_hull_meV_per_atom": 0, "magnetic_order": "none"}, "notes_on_the_results": {"notes": ["Aligned by the mean electrostatic potential, HSE06's valence-band top lies 0.89 eV below r²SCAN's, and its conduction-band bottom 0.05 eV above r²SCAN's, whose gap is 7.16 eV with the supercell's settings. Unless it is said below, a deep level stays put while those edges move, so its depth changes by that edge's shift.", "With r²SCAN, VASP also relaxed the states that are stable or nearly so in a larger supercell, of 190 atoms whose images lie 12.7 Å apart, and corrected them likewise. That changed their energies by −0.01 eV at +1, 0.00 eV at 0 with the electron trapped and −0.12 eV at −1. The results include those changes, while the structures, the relaxation that follows a capture and any other state's energy are the first cell's. Counting from the valence-band top, the first cell alone gave (+1/0) at 6.65 eV. Not all of that is settled.", "The charges' crossing (+1/−1) lies 7.36 eV above the valence-band top.", "At a charge of +1, it has 6 O at 1.77 to 1.87 Å, where Al had 6 O at 1.86 to 1.97 Å. At a charge of −1, it has 6 O at 1.99 to 2.32 Å, where Al had 6 O at 1.86 to 1.97 Å, and lies 0.3 Å off the site. At a charge of 0 the defect has the localised electron. 44% of its orbital is on one Si, with 32% in all on three O nearby. The Si's 6 bonds to O, of 1.77 to 1.87 Å, change by between −0.04 and +0.45 Å. The Si moves 0.32 Å relative to those neighbours.", "The following capture's numbers are only for information, and aren't settled, since the energy of one of its two charges isn't. At a charge of 0 the defect can capture a hole from the valence-band top, which frees 6.66 eV. The atoms then move, by 2.8 amu^½ Å in mass-weighted distance, and give 2.76 eV to phonons, so the emission peaks at 3.89 eV. Of that relaxation, 0.48 eV is the correction for the cell's size, mostly for the ions' polarisation beyond it. The motion and its forces are only those within the cell. By the forces that set off that motion, the phonons' mean energy is 65 meV, and so the Huang–Rhys factor is 42. That makes the band 1.00 eV wide at half its height in the cold, and 1.08 eV at 300 K. The two states' parabolas cross 1.4 eV up, which is the classical barrier to capture without light. Any error in HSE06's gap passes into these energies.", "At a charge of 0 the electron is loosely trapped. In our tests such ones came out up to 1.1 eV deeper than in HSE06, so that charge's energy and levels aren't settled.", "These numbers aren't settled, and are only for information. The charges that came out stable are +1, 0 and −1. With the Fermi level at the valence-band top, the formation energy came out at 3.33 eV at a charge of 0. A localised carrier's energy is from an orbital of the distorted cell without it, and moves with its band edge from r²SCAN to HSE06. Counted from the valence-band top, the runs put the level (+1/0) at 6.66 eV and the level (0/−1) at 8.06 eV.", "O₂ is taken as no richer than at 1000 K and 1 bar, and all else is at 0 K. With the Fermi level less than 3.33 eV above the valence-band top its energy is below zero, so it would form until it had pushed the Fermi level back.", "Only the nearest neighbours are listed, so longer bonds may be left out. HSE06 often makes so wide a gap too narrow, by a few tenths of an eV or, in the widest, by over 2 eV, so levels may lie further from one edge or both than is given, and one just inside the true gap may be missed. The edges' error also passes into the formation energies of charged states, and of those with a shallow or localised carrier."]}, "run_times": {"this_property": ["Our DFT code, r²SCAN single point (10 atoms, 100 k-points): 6 s on 4 vCPUs (Intel Xeon).", "Our DFT code, HSE06 single point with band energies (10 atoms, 4×4×4 k-mesh, bands at 1 k-point): 9 s on 16 vCPUs (AMD EPYC).", "Our DFT code, r²SCAN single point with band energies (10 atoms, 6×6×6 k-mesh, bands at 4 k-points): 5 s on 4 vCPUs (Intel Xeon).", "Our DFT code, r²SCAN DFPT Γ-point phonons, permittivity and Born charges with their ground state (10 atoms, 100 k-points, 100-point k-mesh for the density and further k-points of its own for the field's response): 9 s on 16 vCPUs (AMD EPYC).", "pydefect, finite-size charge corrections, 19 runs: 2 to 4 s each on 4 vCPUs, summing to 43 s.", "Its runs, timed or not, include those on the perfect crystal, and any on an element, but not those behind its hull of competing phases."]}}